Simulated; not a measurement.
{"formula": "Bi4GeSe7", "space_group": "P-3m1", "property": "refractive index and optical absorption", "method": {"name": "r²SCAN with spin–orbit coupling, by independent particles, with the shift that would give HSE06's gap without the coupling, and without excitons, local fields or phonons", "program": "dft"}, "notes": ["Optical spectrum by independent particles, in the DFT code with r²SCAN and spin–orbit coupling, on the structure that r²SCAN+rVV10 relaxed, without excitons, local fields or phonons. Each transition is smeared by 0.1 eV, which limits how well an onset is placed.", "The remaining notes are on the crystal's structure and ground state.", "The ground state's two gaps alone don't show whether spin–orbit coupling has inverted the bands.", "Without spin–orbit coupling, the gap in r²SCAN+rVV10 of a compound of Pb, Bi or Po can be far wider than the real one, as it is in PbTe and Bi₂Te₃.", "With spin–orbit coupling a gap in r²SCAN+rVV10 is usually too narrow, unless the bands are inverted, so it needn't be nearer the real one than the gap without."], "caution": "Some of these results are doubtful; see the notes after them.", "values": {"refractive_index_at_589_nm": null, "onset_of_direct_absorption_at_1_per_μm_eV": null}, "structure": {"cell": {"a": 4.114, "c": 22.826}, "sites": [["Bi", "2d", "1/3", "2/3", 0.1542], ["Bi", "2d", "1/3", "2/3", 0.4147], ["Ge", "1a", 0, 0, 0], ["Se", "1b", 0, 0, 0.5], ["Se", "2c", 0, 0, 0.2228], ["Se", "2d", "1/3", "2/3", 0.654], ["Se", "2d", "1/3", "2/3", 0.9321]], "relaxed_in": "r²SCAN+rVV10", "starting_structure": "a calculated one from the Alexandria database"}, "ground_state": {"method": "r²SCAN+rVV10", "program": "dft", "energy_above_hull_meV_per_atom": 16, "magnetic_order": "none"}, "notes_on_the_results": {"notes": ["Since the unshifted direct gap with the coupling is so narrow, none of the figures in these notes is given as a value.", "Every transition is moved up by 0.18 eV, which without the coupling would make the least direct gap 0.86 eV, as in HSE06. The coupling narrows r²SCAN's least direct gap by 0.56 eV, to 0.12 eV, which the shift makes 0.30 eV. It narrows r²SCAN's band gap by 0.56 eV, and the same change turns the 0.86 eV in HSE06 into 0.30 eV.", "Averaged over polarisations, absorption reaches 1 per μm (10⁴ cm⁻¹) at 0.44 eV, which is 0.14 eV above the band gap of 0.30 eV, and 10 per μm at 1.18 eV. At 589 nm (2.10 eV) it is 56 per μm.", "Some polarisation reaches 1 per μm at 0.40 eV, and at 0.72 eV all of them do, a spread of 0.32 eV. By axis, it is first reached at 0.40 eV across c and 0.72 eV along c.", "Up to 7 eV, the mean ε₂ has a peak of 31 at 2.3 eV.", "With the ions held, the mean permittivity is 23.71 in the static limit, for a long-wave index of 4.87 and a birefringence of 0.484. At 589 nm the mean refractive index is 5.38 (5.28 across c and 5.61 along c), with a birefringence of 0.328. That photon's energy lies above the direct gap, so the index there is the real part of a complex one, and can change fast with the wavelength. The mean index doesn't rise from 656 nm to 486, where it is 5.38 and 4.38, so it has no Abbe number.", "Sunlight (AM1.5G) offers 69.0 mA/cm² above the band gap of 0.30 eV, of which a film 500 nm thick on a mirror, with no reflection at its front, absorbs 65.0. With only the radiative loss of a perfect absorber with that gap, the film's efficiency would be 4.6%.", "Without the coupling, by the same functional and shift, absorption would reach 1 per μm at 1.29 eV, which is 0.43 eV above its band gap of 0.86 eV; at 589 nm the absorption would be 32 per μm and the index 5.89; the film's efficiency would be 21.0%.", "Local fields would lower the index and the absorption most for light polarised perpendicular to its layers. The shift exceeds the unshifted direct gap with the coupling, so the strength of the absorption near the edge is uncertain. With the coupling the unshifted direct gap is under 0.15 eV. In this sum one k-point at so narrow a gap stands for its whole cell of the mesh, or is missed, so the absorption near the edge and the permittivity can be out several times over."], "on_the_method": {"known_error": "Our tests don't cover a spectrum that fails its checks."}}, "run_times": {"this_property": ["r²SCAN single point, 2 runs (12 atoms): 12 s (144 k-points) and 13 s (36 k-points) on 4 vCPUs (Intel Xeon).", "r²SCAN single point with band energies (12 atoms, 144 k-points, bands at 71 k-points): 10 s on 16 vCPUs (AMD EPYC).", "r²SCAN single point with band energies (12 atoms, 144 k-points, bands at 8 k-points): 10 s on 4 vCPUs (AMD EPYC).", "HSE06 single point with band energies (12 atoms, 98 k-points, bands at 6 k-points): 50 s on 16 vCPUs (AMD EPYC).", "r²SCAN+SOC single point with band energies (12 atoms, 98 k-points, with a search for the band edges over many further k-points): 15 s on 16 vCPUs (AMD EPYC).", "r²SCAN+SOC ground state and band symmetries (12 atoms, 72 k-points): 50 s on 16 vCPUs (AMD EPYC).", "r²SCAN+SOC single point with independent-particle optics (12 atoms, 144 k-points, 3,888-point k-mesh for the optics, 120 empty bands): 47 min on 32 vCPUs (AMD EPYC).", "r²SCAN single point with independent-particle optics (12 atoms, 144 k-points, 3,888-point k-mesh for the optics, 60 empty bands): 3.3 min on 16 vCPUs (AMD EPYC).", "r²SCAN single point with independent-particle optics (12 atoms, 144 k-points, 60 empty bands): 7.6 min on 4 vCPUs (AMD EPYC).", "Together these used 27 vCPU-hours."]}}